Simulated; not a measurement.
{"formula": "Ba2Rh2Cu", "space_group": "Immm", "property": "electric field gradients and quadrupole couplings", "method": {"name": "r²SCAN", "program": "dft", "known_error": "In our tests on 74 crystals, 83 quadrupole couplings of various elements lay typically 10% from the measured ones, and within 25% four times in five, though small ones can be far off."}, "notes": ["The gradients are for atoms at rest. Vzz is the tensor's principal value of largest size. A coupling is the size of eQVzz/h, for the isotope's tabulated quadrupole moment Q (Stone, IAEA, INDC(NDS)-0833, 2021)."], "caution": "Some of these results are doubtful; see the notes after them.", "values": {"sites": {"Ba": {"Vzz_1e21_V_per_m2": -7.9, "asymmetry": 0.44, "isotope": "137Ba", "quadrupole_coupling_size_MHz": 45.1, "highest_NQR_line_MHz": 23.2}, "Rh": {"Vzz_1e21_V_per_m2": -5.46, "asymmetry": 0.18}, "Cu": {"Vzz_1e21_V_per_m2": 3.5, "asymmetry": 0.97, "Vzz_axis": "along c", "isotope": "63Cu", "quadrupole_coupling_size_MHz": 18.6, "highest_NQR_line_MHz": 10.6}}}, "structure": {"cell": {"a": 4.267, "b": 5.859, "c": 9.534}, "sites": [["Ba", "4i", 0, 0, 0.308], ["Rh", "4g", 0, 0.2345, 0], ["Cu", "2b", 0, 0.5, 0.5]], "relaxed_in": "r²SCAN", "starting_structure": "a calculated one from the Alexandria database"}, "ground_state": {"method": "r²SCAN", "program": "dft", "energy_above_hull_meV_per_atom": 41, "magnetic_order": "none"}, "notes_on_the_results": {"notes": ["By Löwdin's projections, Cu's d orbitals hold 9.70 electrons, and dxy + dx²−y² − (dxz + dyz)/2 − dz² is −0.09, with z along the axis of Vzz. These counts move charge from anions to cations, so they compare only between sites with like neighbours, and to about 0.03 electron. A positive imbalance makes Vzz more positive, but uneven p orbitals, which aren't counted, often outweigh it.", "At Ba and Rh, a coarser mesh of k-points may change the gradient by up to a quarter, or by 0.04 × 10²¹ V/m² where it is small.", "Where the asymmetry is near 1, Vzz's sign and axis say little."]}, "run_times": {"this_property": ["r²SCAN single point with electric field gradients (5 atoms, 3,645 k-points): 20 s on 16 vCPUs (AMD EPYC).", "r²SCAN single point with electric field gradients (5 atoms, 1,944 k-points): 31 s on 4 vCPUs (AMD EPYC).", "r²SCAN single point (5 atoms, 800 k-points): 26 s on 4 vCPUs (AMD EPYC).", "Together these used 9.1 vCPU-minutes."]}}